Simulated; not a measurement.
{"formula": "Ta2MnFe3", "space_group": "P6_3/mmc", "property": "magnetic ground state among collinear orders", "method": {"name": "r²SCAN", "program": "dft", "known_error": "On metals of V to Ni other than oxides and halides in our tests, it told rightly whether a magnet has a net moment or is an antiferromagnet in 82 of 96, made strong magnets' net moments 14% too large on average, and gave moments to 13 of 22 that have no magnetic order. Its competing phases and elements may have used any of our builds. Put on one zero, their energies agreed within 0.13 meV per atom in nine of ten, but about one magnetic run in fifty ended in another state."}, "notes": ["The moments are spins alone, and a site's is that within a sphere whose radius is about 0.4 of its atom's shortest bond.", "The values with spin–orbit coupling rest on a further run, with no atom moved and the spins started along c. All the others leave it out.", "Moments that are too large can reverse the polarisation's sign, as they do in iron.", "r²SCAN puts the magnetic metals Cr, Fe and Co too low in energy beside many of their compounds, so one that has been made can seem unstable, most of all where that element is among its competing phases.", "In our tests r²SCAN made most magnetic metals' net moments too large, a few by over half. A weak moment can be several times too large, and even a large one may not be real."], "caution": "Some of these results are doubtful; see the notes after them.", "structure": {"cell": {"a": 4.84, "c": 7.99}, "sites": [["Ta", "4f", "1/3", "2/3", 0.0609], ["Mn", "2a", 0, 0, 0], ["Fe", "6h", 0.83, 0.66, 0.25]], "relaxed_in": "r²SCAN", "starting_structure": "a calculated one from the Alexandria database"}, "values": {"magnetic_order": "ferrimagnetic", "kind_of_order_is_decided_in_this_method": true, "net_moment_μB_per_formula_unit": 2.07, "magnetisation_T": 0.3, "site_moments_μB": {"Ta": [-0.17, -0.31], "Mn": 2.6, "Fe": [2.41, -2.26]}, "spin_polarisation_at_fermi_level_percent": -1, "with_spin_orbit": {"sizes_of_spin_moments_μB": {"Ta": {"from": 0.15, "to": 0.31}, "Mn": 2.59, "Fe": {"from": 2.27, "to": 2.4}}, "net_spin_moment_μB_per_formula_unit": 2.07}, "without_it_on_the_same_k_points": {"sizes_of_spin_moments_μB": {"Ta": {"from": 0.17, "to": 0.31}, "Mn": 2.58, "Fe": {"from": 2.28, "to": 2.41}}, "net_spin_moment_μB_per_formula_unit": 2.02}, "list_of_orders": [{"order": "the ground state's order (spins opposed in none of the Fe–Fe pairs at 2.39 Å, half of the Fe–Mn pairs at 2.45 Å, none of the Mn–Mn pairs at 4.00 Å and all of the Fe–Fe pairs at 4.25 Å)", "energy_meV_per_magnetic_atom": -20}, {"order": "spins opposed in none of the Fe–Fe pairs at 2.39 Å, half of the Fe–Mn pairs at 2.45 Å, all of the Mn–Mn pairs at 4.00 Å and all of the Fe–Fe pairs at 4.25 Å", "energy_meV_per_magnetic_atom": -10.5}, {"order": "parallel spins", "energy_meV_per_magnetic_atom": 0}, {"order": "Fe opposed to Mn (spins opposed in none of the Fe–Fe pairs at 2.39 Å, all of the Fe–Mn pairs at 2.45 Å, none of the Mn–Mn pairs at 4.00 Å and none of the Fe–Fe pairs at 4.25 Å)", "energy_meV_per_magnetic_atom": 69}]}, "ground_state": {"method": "r²SCAN", "program": "dft", "energy_above_hull_meV_per_atom": 26}, "notes_on_the_results": {"notes": ["By their coarse meshes of k-points, the list's energies can be several meV off.", "The polarisation is averaged over about 0.1 eV, and is negative since it favours the minority spin.", "Spins are parallel out to 2.37 Å, and opposed in half of the Fe–Mn pairs at 2.45 Å and in none of the Fe–Fe pairs at 2.47 Å.", "This is the lowest state found from 31 collinear starts. The list's distances and energies, per Mn or Fe atom, are from rougher runs with fewer k-points, on the structure relaxed from parallel spins. With the two compared states relaxed and with the full k-points, this state lies 25 meV per Mn or Fe atom below parallel spins. The list leaves out further states, from +29 up.", "By our own fit to the orders' energies, the couplings compete. So a non-collinear order, which this search leaves out, is likely to be lower.", "In its magnetic order, a distortion shifts atoms by up to 0.04 Å, which is averaged out in the structure that is given."]}}